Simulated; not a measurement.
{"formula": "Ti5Ta4Nb2", "space_group": "P-1", "property": "magnetic ground state among collinear orders", "method": {"name": "r²SCAN", "program": "dft", "known_error": "On metals with no moment on V to Ni or in an f shell in our tests, it told rightly whether a magnet has a net moment or is an antiferromagnet in 4 of 7, gave moments to 7 of 18 that have no magnetic order, and made weak magnets' moments several times too large. Its competing phases and elements may have used any of our builds. Put on one zero, their energies agreed within 0.13 meV per atom in nine of ten, but about one magnetic run in fifty ended in another state."}, "notes": ["The moments are spins alone, and a site's is that within a sphere whose radius is about 0.4 of its atom's shortest bond.", "A label such as Ti1 counts that element's sites, in the structure's order.", "The values with spin–orbit coupling rest on a further run, with no atom moved and the spins started along c. All the others leave it out.", "The polarisation is averaged over about 0.1 eV.", "r²SCAN can give a metal moments that are too large, or that the real one lacks, and can choose the wrong order."], "caution": "Some of these results are doubtful; see the notes after them.", "structure": {"cell": {"a": 2.809, "b": 7.184, "c": 9.787, "alpha": 92.32, "beta": 95.69, "gamma": 96.99}, "sites": [["Ti", "1a", 0, 0, 0], ["Ti", "2i", -0.0018, 0.8137, 0.4513], ["Ti", "2i", 0.4618, 0.0931, 0.2792], ["Ta", "2i", 0.1995, 0.6362, 0.9085], ["Ta", "2i", 0.2727, 0.4589, 0.3629], ["Nb", "2i", 0.3837, 0.2707, 0.8211]], "relaxed_in": "r²SCAN", "starting_structure": "a calculated one from the Alexandria database"}, "values": {"magnetic_order": "ferrimagnetic", "kind_of_order_is_decided_in_this_method": false, "net_moment_μB_per_formula_unit": 0.61, "magnetisation_T": 0.037, "site_moments_μB": {"Ti1": 0.53, "Ti2": 0.51, "Ti3": -0.49, "Ta2": -0.03, "Nb": -0.05}, "spin_polarisation_at_fermi_level_percent": 3, "with_spin_orbit": {"sizes_of_spin_moments_μB": {"Ti": 0.5}, "net_spin_moment_μB_per_formula_unit": 0.49}, "without_it_on_the_same_k_points": {"sizes_of_spin_moments_μB": {"Ti": 0.51}, "net_spin_moment_μB_per_formula_unit": 0.54}, "list_of_orders": [{"order": "the ground state's order (spins opposed in none of the Ti2–Ti2 pairs at 2.81 Å and all of the Ti2–Ti3 pairs at 2.92 Å)", "energy_meV_per_magnetic_atom": -11.2}, {"order": "parallel spins (0.4 μB on only 1/5 of the Ti)", "energy_meV_per_magnetic_atom": 0}, {"order": "spins opposed in 1/3 of the Ti2–Ti2 pairs at 2.81 Å (0.2 μB on only 3/5 of the Ti)", "energy_meV_per_magnetic_atom": 0.2}, {"order": "spins opposed in all of the Ti2–Ti2 pairs at 2.81 Å and none of the Ti2–Ti3 pairs at 2.92 Å (0.2 μB on only 3/5 of the Ti)", "energy_meV_per_magnetic_atom": 0.5}]}, "ground_state": {"method": "r²SCAN", "program": "dft", "energy_above_hull_meV_per_atom": 58}, "notes_on_the_results": {"notes": ["By their coarse meshes of k-points, the list's energies can be several meV off.", "The magnetic order is undecided, since the lowest states are too close to rank with confidence. One of them has opposed spins and no net moment, and the values are for another. Spins are parallel out to 2.81 Å, and opposed in all of the Ti2–Ti3 pairs at 2.92 Å and in all of the Ti1–Ti3 pairs at 2.92 Å.", "This is the lowest state found from 45 collinear starts. The list's distances and energies, per Ti, are from rougher runs with fewer k-points, on one structure close to the final one. With the two compared states relaxed and with the full k-points, this state lies 12.3 meV per Ti below the state that parallel spins led to. Some spins of a parallel start turned over by themselves, so there is no relaxed parallel state to compare with."]}}